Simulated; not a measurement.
{"material": "amorphous SiO₂/largely crystalline HfO₂ with an oxide layer of 75% Li and 25% Dy", "family": "dipole layers between amorphous silica and largely crystalline hafnia", "design": {"dopant": "Li", "codopant": "Dy", "share": 25}, "added_cations_1e14_per_cm2": {"Dy": 1.81, "Li": 5.44}, "method": "Learned potentials made this structure. NEP89 quenched the two films, and PET-MAD relaxed them, and then, with every mass set to 25 u, melted the middle of the stack at 5000 K, held it at 3200 K for 4.5 ps, cooled it to 1400 K in 9 ps and then to 100 K, and relaxed it. r²SCAN in our DFT code at 500 eV (PAW, Γ point, dipole correction) then relaxed it for up to 12 steps, towards 0.12 eV/Å. Atoms tagged 0 stayed where the potentials put them, and those tagged 2 moved as one body. The undoped stacks' and crystalline oxides' values were calculated beforehand in our DFT code, with the same PAW files. A threshold shift is the vacuum step of a blank, which is the same stack with a layer of HfO₂, less this stack's. The learned potential is poor for open 4f shells, so it melted Y in place of Dy, and only the DFT relaxation tells the two apart. There Dy is trivalent, with its 4f electrons held in the core, so their levels are left out of the gap.", "check_against_measurements": "This method missed its check: for six elements, differences between mean shifts were 0.32 V off, where 0.25 was allowed and predicting no change gives 0.44. That supports a large change's direction, and not its size. The other quantities are unchecked. Measured with Dy alone, in other stacks: about −0.25 V from a 1 nm cap, of which an unknown share reached the interface (Van Elshocht et al., Journal of Vacuum Science and Technology B 27, 209, 2009). No measured shift was compared for Li.", "limits": "There is no silicon channel, gate metal or fixed charge, and the layer was put at the interface by hand. The potentials have no explicit long-range electrostatics. PET-MAD's energies favour large dipoles more than r²SCAN's do, so it probably exaggerates differences between layers. The slab's free faces can set its gap. The melt's height is fixed by an assumed volume for each oxide, which the added thickness mostly repeats.", "note": "This is one small glass. Its step scatters from glass to glass by 0.6 to 1.2 V, depending on the layer, so only the mean of many is a prediction. A state's shares are as our DFT code divides it among the atoms, and another division would give other shares.", "caution": "Some of these results are doubtful; see the notes after them.", "zero_of_the_shifts": "The blank only adds HfO₂ to HfO₂, which should shift nothing, yet its vacuum step lies 0.26 ± 0.05 V from that of the stack with no layer, for an unknown cause. So the zero of these shifts is unsure by about that much, and those from the blank were mostly more negative than the measured ones.", "threshold_shift_of_all_cells_V": {"mean": -0.707, "standard_error": 0.075, "cells": 128, "mean_from_the_stack_with_no_layer": -0.443}, "r2SCAN": {"vacuum_step_hafnia_less_silica_eV": -0.426, "slab_gap_eV": 4.382, "highest_filled_state_shares": {"O": 0.94, "Si": 0.0, "Hf": 0.05, "Li": 0.01, "Dy": 0.01}, "lowest_empty_state_shares": {"O": 0.4, "Si": 0.0, "Hf": 0.56, "Li": 0.01, "Dy": 0.03}, "threshold_shift_V": -1.364, "largest_force_left_eV_per_angstrom": 0.115, "dopants": {"Dy": {"effective_coordination_number": 5.31, "oxygen_bond_angstrom": 2.257, "share_of_its_oxygens_on_Si": 0.36, "share_of_its_oxygens_on_Hf": 0.91}, "Li": {"effective_coordination_number": 2.8, "oxygen_bond_angstrom": 1.908, "share_of_its_oxygens_on_Si": 0.62, "share_of_its_oxygens_on_Hf": 0.62}}, "Si_O_Si_bridges": 40, "oxygens_on_one_Si": 16, "O_O_bonds": 0}, "structure_from_the_learned_potentials": {"cell_angstrom": [10.5, 10.5, 28.0], "elements": "O O Si O Si O Si O O O O Si O Si O O Si O O O O O O Si O O O O Si O O O Si Si Si O O Si O O Si O Si O O Si Si O O Si O Si Si O Si Si O O O O O O O O O O O Si O O Si Si Hf O O Hf O Hf Hf O O O O O O Hf O Hf O O O O O Hf Hf O Hf Hf O O Hf Hf O O Hf Hf Hf O O Hf O Hf O O O O O O Hf Hf O O O Hf O Hf O O O O O O O O O O O O Hf O O O Hf Hf Li Li O Li Li O O Li Dy Dy O O Li O", "tags": "11100011000100101010111111001111011110100100110001010000101110011011010122222211221222221121222212211121121121211122221212121121112111112112112111111111111111", "positions_angstrom": [[7.182, 2.854, 10.549], [3.147, 5.704, 10.134], [0.377, 6.209, 10.948], [10.055, 2.446, 9.098], [4.059, 4.326, 6.148], [10.076, 6.903, 7.94], [3.106, 6.049, 11.74], [5.335, 3.659, 15.637], [9.13, 8.247, 6.062], [6.52, 6.773, 7.903], [8.006, 0.011, 5.994], [4.582, 8.763, 11.014], [5.602, 4.932, 6.082], [1.937, 6.441, 5.84], [0.857, 7.461, 9.914], [5.473, 0.71, 6.731], [6.587, 6.759, 14.078], [7.048, 4.171, 8.135], [6.939, 6.816, 12.468], [9.766, 10.467, 7.846], [8.959, 0.21, 10.227], [5.607, 7.945, 10.051], [3.671, 9.522, 9.866], [3.313, 0.636, 9.592], [4.996, 4.047, 9.724], [9.456, 6.553, 11.615], [3.003, 5.303, 5.302], [2.064, 6.485, 7.466], [9.018, 0.092, 11.891], [8.166, 1.184, 12.664], [2.218, 3.357, 9.518], [3.592, 4.911, 12.741], [3.913, 1.186, 6.575], [7.892, 6.663, 11.197], [6.634, 4.085, 9.727], [5.276, 9.768, 12.086], [1.506, 6.25, 12.08], [9.46, 9.825, 6.356], [7.273, 5.422, 10.397], [7.665, 1.368, 8.188], [1.809, 9.397, 6.098], [8.076, 7.796, 9.948], [6.841, 5.403, 7.08], [6.835, 9.361, 8.107], [8.26, 9.253, 12.352], [0.681, 3.235, 10.057], [6.793, 7.977, 8.962], [0.389, 10.054, 5.572], [3.007, 0.001, 5.865], [2.648, 0.92, 14.567], [3.948, 2.685, 5.856], [3.491, 4.366, 9.247], [1.074, 7.456, 8.301], [0.328, 6.162, 5.535], [9.141, 1.09, 8.862], [9.542, 6.713, 6.413], [2.486, 0.723, 12.862], [3.537, 4.511, 7.629], [4.388, 1.431, 10.427], [7.786, 3.109, 15.387], [0.192, 4.784, 10.196], [3.166, 1.264, 8.02], [1.465, 8.93, 7.661], [0.712, 2.518, 11.541], [3.781, 7.58, 11.923], [2.218, 7.992, 5.336], [0.107, 0.022, 12.185], [6.318, 2.415, 15.354], [8.254, 5.712, 6.3], [1.797, 0.659, 10.24], [6.946, 0.243, 7.237], [1.322, 0.998, 11.758], [9.83, 8.87, 22.26], [2.827, 2.372, 20.692], [8.076, 4.776, 22.687], [8.079, 0.962, 21.172], [9.825, 2.375, 20.689], [4.578, 0.962, 21.175], [4.582, 10.286, 17.405], [4.756, 1.176, 18.997], [2.827, 7.62, 20.675], [1.078, 10.014, 22.692], [6.531, 5.986, 17.224], [8.082, 10.019, 22.693], [9.829, 5.093, 20.872], [6.329, 8.871, 22.264], [6.327, 10.347, 20.883], [1.08, 6.208, 21.155], [9.718, 1.334, 16.984], [7.997, 1.211, 18.994], [4.575, 10.018, 22.698], [4.706, 3.691, 18.746], [9.834, 7.621, 20.672], [2.829, 3.626, 22.273], [6.328, 3.629, 22.268], [8.076, 2.333, 22.644], [2.945, 2.695, 18.472], [9.827, 3.627, 22.271], [9.83, 10.347, 20.876], [8.113, 6.923, 19.088], [6.32, 2.596, 18.667], [0.893, 0.118, 17.248], [4.58, 2.331, 22.648], [4.516, 6.436, 18.99], [6.249, 7.465, 18.485], [1.078, 0.961, 21.171], [8.183, 5.004, 16.479], [1.199, 6.492, 18.947], [1.078, 7.572, 22.631], [9.965, 7.608, 18.496], [1.079, 4.77, 22.688], [9.833, 2.709, 18.486], [4.285, 9.196, 19.068], [9.504, 9.373, 17.707], [6.328, 5.094, 20.867], [8.081, 7.578, 22.626], [6.324, 2.373, 20.688], [2.83, 5.091, 20.874], [3.006, 7.794, 18.596], [8.079, 6.211, 21.153], [2.969, 3.949, 16.85], [4.58, 4.775, 22.689], [6.514, 9.301, 17.619], [2.828, 8.869, 22.263], [4.072, 8.24, 16.849], [8.03, 0.076, 17.153], [1.074, 2.328, 22.645], [1.123, 3.659, 18.697], [7.941, 10.393, 15.227], [3.009, 2.498, 14.562], [6.33, 7.624, 20.674], [9.689, 6.408, 16.967], [1.408, 8.761, 17.803], [6.192, 1.448, 16.789], [0.866, 1.134, 19.006], [7.972, 3.764, 18.291], [4.582, 7.577, 22.626], [2.847, 0.936, 17.361], [3.678, 4.416, 14.779], [2.828, 10.345, 20.879], [1.235, 0.526, 15.275], [3.775, 10.299, 15.067], [4.579, 6.21, 21.154], [6.863, 10.143, 13.594], [9.537, 2.37, 15.42], [7.496, 2.804, 12.348], [5.139, 6.092, 14.452], [4.83, 5.041, 17.516], [6.166, 1.433, 10.152], [5.953, 1.506, 14.058], [9.983, 3.867, 16.64], [9.662, 8.819, 9.92], [1.161, 5.166, 17.002], [3.869, 7.888, 14.76], [6.183, 8.334, 14.416], [7.81, 6.0, 14.779], [4.394, 1.068, 12.282], [2.59, 6.069, 15.362]]}, "structure_after_r2SCAN": {"cell_angstrom": [10.5, 10.5, 28.0], "elements": "O O Si O Si O Si O O O O Si O Si O O Si O O O O O O Si O O O O Si O O O Si Si Si O O Si O O Si O Si O O Si Si O O Si O Si Si O Si Si O O O O O O O O O O O Si O O Si Si Hf O O Hf O Hf Hf O O O O O O Hf O Hf O O O O O Hf Hf O Hf Hf O O Hf Hf O O Hf Hf Hf O O Hf O Hf O O O O O O Hf Hf O O O Hf O Hf O O O O O O O O O O O O Hf O O O Hf Hf Li Li O Li Li O O Li Dy Dy O O Li O", "tags": "11100011000100101010111111001111011110100100110001010000101110011011010122222211221222221121222212211121121121211122221212121121112111112112112111111111111111", "positions_angstrom": [[7.124, 2.848, 10.519], [3.114, 5.863, 10.008], [0.352, 6.246, 10.938], [10.055, 2.446, 9.098], [4.059, 4.326, 6.148], [10.076, 6.903, 7.94], [3.11, 6.209, 11.615], [5.419, 4.011, 15.382], [9.13, 8.247, 6.062], [6.52, 6.773, 7.903], [8.006, 0.011, 5.994], [4.602, 8.883, 10.936], [5.602, 4.932, 6.082], [1.937, 6.441, 5.84], [0.817, 7.506, 9.908], [5.473, 0.71, 6.731], [6.59, 7.074, 13.899], [7.048, 4.171, 8.135], [6.842, 7.039, 12.281], [9.766, 10.467, 7.846], [9.03, 0.207, 10.213], [5.588, 7.983, 10.012], [3.704, 9.607, 9.775], [3.335, 0.705, 9.565], [4.987, 4.194, 9.745], [9.447, 6.594, 11.638], [3.003, 5.303, 5.302], [2.064, 6.485, 7.466], [9.13, 0.17, 11.875], [8.336, 1.35, 12.555], [2.204, 3.453, 9.522], [3.719, 5.07, 12.525], [3.913, 1.186, 6.575], [7.904, 6.7, 11.153], [6.62, 4.111, 9.728], [5.3, 9.927, 11.957], [1.519, 6.291, 12.028], [9.46, 9.825, 6.356], [7.328, 5.412, 10.406], [7.665, 1.368, 8.188], [1.809, 9.397, 6.098], [8.103, 7.806, 9.898], [6.841, 5.403, 7.08], [6.835, 9.361, 8.107], [8.299, 9.385, 12.343], [0.662, 3.289, 10.035], [6.793, 7.977, 8.962], [0.389, 10.054, 5.572], [3.007, 0.001, 5.865], [2.782, 1.247, 14.38], [3.948, 2.685, 5.856], [3.482, 4.456, 9.243], [1.074, 7.456, 8.301], [0.328, 6.162, 5.535], [9.141, 1.09, 8.862], [9.542, 6.713, 6.413], [2.623, 0.912, 12.715], [3.537, 4.511, 7.629], [4.422, 1.549, 10.325], [7.873, 3.514, 15.042], [0.143, 4.83, 10.173], [3.166, 1.264, 8.02], [1.465, 8.93, 7.661], [0.718, 2.581, 11.516], [3.724, 7.76, 11.835], [2.218, 7.992, 5.336], [0.218, 0.056, 12.16], [6.423, 2.8, 15.061], [8.254, 5.712, 6.3], [1.817, 0.731, 10.184], [6.946, 0.243, 7.237], [1.376, 1.084, 11.699], [9.898, 9.367, 21.937], [2.894, 2.87, 20.368], [8.143, 5.274, 22.364], [8.147, 1.459, 20.849], [9.892, 2.872, 20.365], [4.645, 1.459, 20.852], [4.651, 10.721, 17.092], [4.825, 1.65, 18.668], [2.895, 8.117, 20.352], [1.146, 10.511, 22.369], [6.601, 6.433, 16.91], [8.149, 10.516, 22.37], [9.896, 5.59, 20.549], [6.397, 9.368, 21.941], [6.395, 10.844, 20.56], [1.148, 6.705, 20.832], [9.799, 1.771, 16.654], [8.076, 1.702, 18.696], [4.643, 10.515, 22.374], [4.756, 4.16, 18.442], [9.901, 8.118, 20.349], [2.897, 4.123, 21.95], [6.396, 4.126, 21.945], [8.144, 2.83, 22.321], [2.995, 3.128, 18.176], [9.894, 4.124, 21.947], [9.898, 10.844, 20.553], [8.181, 7.375, 18.768], [6.358, 3.073, 18.345], [0.95, 0.535, 16.97], [4.647, 2.828, 22.325], [4.585, 6.898, 18.682], [6.314, 7.911, 18.17], [1.146, 1.458, 20.847], [8.274, 5.435, 16.206], [1.267, 6.939, 18.631], [1.146, 8.069, 22.308], [10.038, 8.048, 18.187], [1.146, 5.268, 22.365], [9.905, 3.157, 18.164], [4.294, 9.682, 18.756], [9.591, 9.841, 17.481], [6.396, 5.591, 20.544], [8.149, 8.075, 22.303], [6.391, 2.87, 20.365], [2.898, 5.588, 20.551], [3.068, 8.244, 18.283], [8.147, 6.708, 20.83], [3.025, 4.37, 16.549], [4.648, 5.272, 22.366], [6.575, 9.76, 17.375], [2.896, 9.366, 21.94], [4.164, 8.626, 16.566], [8.108, 0.517, 16.935], [1.142, 2.825, 22.322], [1.18, 4.12, 18.374], [7.947, 10.696, 15.041], [3.106, 2.819, 14.309], [6.398, 8.121, 20.351], [9.745, 6.843, 16.667], [1.46, 9.161, 17.444], [6.301, 1.862, 16.49], [0.959, 1.609, 18.693], [8.038, 4.211, 17.97], [4.65, 8.074, 22.303], [2.907, 1.385, 17.053], [3.739, 4.752, 14.571], [2.896, 10.842, 20.556], [1.352, 0.819, 15.015], [3.966, 10.701, 14.89], [4.646, 6.707, 20.83], [6.902, 10.417, 13.44], [9.622, 2.84, 15.113], [7.406, 2.865, 12.339], [5.149, 6.421, 14.288], [4.894, 5.534, 17.243], [6.201, 1.401, 10.041], [6.075, 1.904, 13.736], [10.063, 4.299, 16.314], [9.691, 8.86, 9.884], [1.217, 5.625, 16.692], [3.889, 8.232, 14.496], [6.207, 8.635, 14.256], [7.881, 6.371, 14.503], [4.491, 1.391, 12.17], [2.611, 6.463, 15.033]]}, "notes_on_the_results": {"known_limit": "Where our DFT code holds a lanthanide's 4f shell in the core, it uses pslibrary's PAW files with an added f projector. That projector was set by agreement with VASP, so a repeat in VASP isn't wholly independent. "}, "run_times": ["melt and quench of 2 cells with the learned potential PET-MAD, 64 runs (158 atoms): 2,567 to 4,824 s each on 4 vCPUs (AMD EPYC, Intel Xeon).", "r²SCAN relaxation in our DFT code, 128 runs (158 atoms): 110 to 700 s each on 16 vCPUs (AMD EPYC, Intel Xeon).", "HSE06 single point in our DFT code, 4 runs (158 atoms): 462 to 659 s each on 16 vCPUs (AMD EPYC)."]}